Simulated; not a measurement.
{"formula": "Ba2MgAg4Sn3", "space_group": "P-4m2", "property": "Bader charges", "method": {"name": "r²SCAN, with Bader's analysis of the density", "program": "our DFT code", "known_error": "In our tests on over 100 crystals, our DFT code's and VASP's mean charges of an element differed by 0.01 e in the median, and by about 0.3 e at most, in perchlorates, where our DFT code's match a calculation with all the electrons."}, "notes": ["Sites are numbered by element in the order of the structure's list, and are given only where an element's atoms differ by 0.05 e or more.", "A Bader charge is not an oxidation state: in a salt it's usually smaller, and in an alloy it also counts how the atoms share the space.", "Our own script averages the atoms' charges, and gives any maximum of the density on a bond between two like atoms of a non-metal or metalloid to those atoms.", "Electrons between the atoms, as in an electride, count as an atom's unless the density has a maximum there.", "The values leave out spin–orbit coupling."], "values": {"mean_charges_e": {"Ba": 1.27, "Mg": 1.37, "Ag": -0.74, "Sn": -0.31}, "charges_of_unlike_sites_e": {"Ag1": -0.43, "Ag2": -0.42, "Ag3": -1.06, "Sn1": -0.45, "Sn2": -0.25}, "mean_basin_volumes_Å3": {"Ba": 28.2, "Mg": 9.7, "Ag": 27.5, "Sn": 29.9}}, "structure": {"cell": {"a": 4.816, "c": 11.458}, "sites": [["Ba", "2g", 0, 0.5, 0.2601], ["Mg", "1a", 0, 0, 0], ["Ag", "1c", 0.5, 0.5, 0.5], ["Ag", "1d", 0, 0, 0.5], ["Ag", "2g", 0, 0.5, 0.8719], ["Sn", "1b", 0.5, 0.5, 0], ["Sn", "2g", 0, 0.5, 0.6288]], "relaxed_in": "r²SCAN", "starting_structure": "a calculated one from the Alexandria database"}, "ground_state": {"method": "r²SCAN", "program": "our DFT code", "energy_above_hull_meV_per_atom": 51, "magnetic_order": "none"}, "run_times": {"this_property": ["Our DFT code, r²SCAN single point with Bader charges (10 atoms, 300 k-points): 39 s on 4 vCPUs (AMD EPYC)."]}}